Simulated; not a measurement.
{"formula": "Sr2CaZn2", "space_group": "P4/mbm", "property": "relaxed structure and formation energy", "method": {"name": "r²SCAN", "program": "dft", "known_error": "On alloys and other crystals with few anions or none in our tests, it missed measured formation enthalpies by 0.05 eV per atom and volumes by 1.5% on average. Its competing phases and elements may have used any of our builds. Put on one zero, their energies agreed within 0.13 meV per atom in nine of ten, but about one magnetic run in fifty ended in another state."}, "notes": ["A learned potential took the relaxation's first steps, and DFT finished it. No distortion of lower symmetry was looked for, except any that an order of spins or orbitals brings, so the crystal may be unstable against one.", "The hull is built from a list of measured and predicted phases of these elements, in the same method. Most of those were relaxed by a learned potential and then loosely by DFT, which in a few left the potential's cell as it was.", "The states at the Fermi level are averaged over about 0.1 eV.", "The formation energy is relative to fcc Sr (ferromagnetic in r²SCAN, unlike the real metal; the moments lower that metal by about 8 meV per Sr atom), fcc Ca and hcp Zn.", "Our list of phases has no other structure of this formula, so none was compared."], "values": {"formation_energy_eV_per_atom": -0.146, "energy_above_hull_meV_per_atom": 44, "cohesive_energy_eV_per_atom": 1.87, "band_gap_eV": 0.0, "states_at_fermi_level_per_eV_per_atom": 0.99, "unenhanced_sommerfeld_coefficient_mJ_per_K2_per_mol_of_atoms": 2.34, "density_g_per_cm3": 3.45, "volume_Å3_per_atom": 33.3, "magnetic_order": "none", "dimensions_of_bonding": 3, "is_polar": false, "nearest_neighbours_Å": {"Zn–Zn": 2.62, "Ca–Zn": 3.35, "Sr–Zn": 3.43}, "neighbours": {"Sr": "6 Zn (4 at 3.43 and 2 at 3.49 Å) and 4 Ca at 3.91 Å", "Ca": "4 Zn at 3.35 Å and 8 Sr at 3.91 Å [cuboctahedron]", "Zn": "1 Zn at 2.62 Å, 2 Ca at 3.35 Å and 6 Sr (4 at 3.43 and 2 at 3.49 Å)"}, "lowest_mixture_of_other_formulas": [{"formula": "CaZn2", "space_group": "Imma", "share_of_atoms": 0.6, "formation_energy_eV_per_atom": -0.318, "structure_is_from": "the Materials Project"}, {"formula": "Sr", "share_of_atoms": 0.4}], "energy_above_that_mixture_meV_per_atom": 44}, "structure": {"cell": {"a": 8.282, "c": 4.854}, "sites": [["Sr", "4g", 0.1739, 0.6739, 0], ["Ca", "2b", 0, 0, 0.5], ["Zn", "4h", 0.3883, 0.8883, 0.5]], "relaxed_in": "r²SCAN", "before_relaxation": {"source": "a calculated one from the Alexandria database", "space_group": "P4/mbm", "cell": {"a": 8.339, "c": 4.811}, "sites": [["Sr", "4g", 0.1729, 0.6729, 0], ["Ca", "2b", 0, 0, 0.5], ["Zn", "4h", 0.3841, 0.8841, 0.5]]}}, "notes_on_the_results": {"notes": ["The relaxed crystal is itself among the listed phases, one from Alexandria.", "No lower state came from starting with parallel spins."]}, "run_times": {"relaxation_and_ground_state": ["The learned potential PET-MAD, first guess at the structure, which DFT may not use (10 atoms): 11 s on 4 vCPUs (Intel Xeon).", "r²SCAN single point, 5 runs (10 atoms): from 7 s (90 k-points, light settings) to 28 s (45 k-points, spin-polarised) on 4 vCPUs (AMD EPYC), summing to 1.7 min.", "r²SCAN relaxation, 2 runs (10 atoms): 11 s (252 k-points, 6 steps) and 14 s (128 k-points, 7 steps) on 16 vCPUs (AMD EPYC).", "r²SCAN single point with band energies (10 atoms, 128 k-points, bands at 88 k-points): 12 s on 16 vCPUs (AMD EPYC).", "Together these used 17 vCPU-minutes."]}}